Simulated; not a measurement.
{"formula": "Y2Ni2Ga", "space_group": "Cmmm", "property": "Bader charges", "method": {"name": "r²SCAN, with Bader's analysis of the density", "program": "our DFT code", "known_error": "In our tests on over 100 crystals, our DFT code's and VASP's mean charges of an element differed by 0.01 e in the median, and by about 0.3 e at most, in perchlorates, where our DFT code's match a calculation with all the electrons."}, "notes": ["A Bader charge is not an oxidation state: in a salt it's usually smaller, and in an alloy it also counts how the atoms share the space.", "Our own script averages the atoms' charges, and gives any maximum of the density on a bond between two like atoms of a non-metal or metalloid to those atoms.", "Electrons between the atoms, as in an electride, count as an atom's unless the density has a maximum there."], "caution": "The crystal's structure or ground state is in some doubt; see the notes after the results.", "values": {"mean_charges_e": {"Y": 1.58, "Ni": -1.05, "Ga": -1.06}, "mean_basin_volumes_Å3": {"Y": 15.8, "Ni": 18.4, "Ga": 26.3}}, "structure": {"cell": {"a": 3.82, "b": 13.486, "c": 3.675}, "sites": [["Y", "4i", 0, 0.1303, 0], ["Ni", "4j", 0, 0.3038, 0.5], ["Ga", "2c", 0.5, 0, 0.5]], "relaxed_in": "r²SCAN", "starting_structure": "a calculated one from the Alexandria database"}, "ground_state": {"method": "r²SCAN", "program": "our DFT code", "energy_above_hull_meV_per_atom": 25, "magnetic_order": "none"}, "notes_on_the_results": {"notes": ["The remaining notes are on the crystal's structure and ground state.", "The crystal lies 25 meV per atom above another structure of this formula, one from the Materials Project in space group Immm."]}, "run_times": {"this_property": ["Our DFT code, r²SCAN single point with Bader charges (5 atoms, 896 k-points): 22 s on 4 vCPUs (AMD EPYC)."]}}